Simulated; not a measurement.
{"material": "amorphous Al₈₂Si₁₂Hf₆ oxynitride with 50% N", "nominal_atomic_percent": {"Al": 36.09, "Hf": 2.64, "N": 27.99, "O": 27.99, "Si": 5.28}, "how_its_cells_were_made": "The learned potential PET-MAD-S 1.6 cooled 6 melts of about 100 atoms (starting temperature 3300 to 3900 K) at 72 to 86 K/ps, with its pressure corrected to DFT's, to 45% of their starting temperature, and then to 300 K in a few ps. VASP, in r²SCAN+rVV10 without spin, then relaxed each glass's atoms and volume at 0 K. Springs kept the hot anions from pairing. So fast a quench leaves more disorder than a real glass has, and the composition may really crystallise or unmix.", "cell": "Number 2 of 6. One cell's values scatter about the glass's.", "atoms_in_the_cell": {"Al": 36, "Hf": 2, "N": 28, "O": 28, "Si": 6}, "structure": {"method": "A learned potential's quench, last relaxed in r²SCAN+rVV10 by our DFT code.", "cubic_cell_side_angstrom": 10.366, "positions_angstrom": {"Al": [[5.35, 7.98, 1.32], [0.81, 2.15, 5.59], [0.18, 9.98, 5.28], [9.47, 0.89, 10.35], [6.02, 0.0, 0.05], [8.34, 4.32, 9.57], [8.48, 1.64, 7.12], [6.25, 4.03, 6.3], [8.17, 6.04, 1.74], [5.34, 2.83, 9.55], [8.32, 9.1, 1.22], [3.01, 4.37, 10.02], [0.71, 5.51, 9.15], [2.07, 6.3, 1.63], [5.47, 8.18, 8.27], [7.47, 6.65, 4.91], [9.3, 0.9, 3.04], [7.27, 9.57, 3.54], [7.08, 1.9, 5.12], [9.35, 4.46, 6.4], [5.49, 0.67, 7.37], [5.83, 4.06, 3.72], [4.81, 8.96, 5.13], [2.45, 1.49, 0.01], [1.77, 1.82, 3.17], [7.55, 9.21, 6.42], [9.76, 7.85, 3.07], [8.44, 6.88, 8.09], [3.06, 6.5, 7.33], [3.19, 8.6, 10.29], [7.9, 3.07, 1.41], [10.24, 7.48, 6.09], [1.65, 4.31, 4.09], [5.62, 5.32, 8.87], [4.35, 5.85, 4.64], [0.22, 3.56, 1.14]], "Hf": [[3.36, 3.32, 7.29], [2.9, 9.94, 7.66]], "N": [[3.41, 2.68, 9.39], [4.35, 0.26, 4.05], [6.7, 8.47, 4.92], [4.37, 4.84, 2.99], [4.81, 4.63, 0.04], [8.98, 9.47, 2.9], [1.73, 6.03, 3.45], [8.83, 6.27, 6.32], [6.14, 5.41, 5.07], [7.1, 0.63, 6.55], [3.66, 7.57, 4.81], [10.13, 7.1, 8.9], [9.3, 7.48, 1.19], [9.25, 1.87, 1.54], [5.36, 3.8, 7.87], [6.36, 6.42, 1.56], [7.95, 3.22, 6.25], [3.91, 1.38, 6.72], [8.97, 4.56, 0.91], [5.16, 8.73, 9.98], [5.46, 2.75, 5.0], [4.82, 9.33, 7.0], [9.88, 4.2, 8.37], [0.77, 2.21, 10.18], [0.48, 0.97, 4.03], [0.57, 8.24, 4.44], [2.58, 2.6, 4.72], [1.46, 4.98, 0.46]], "O": [[1.6, 7.81, 0.61], [1.35, 2.43, 7.41], [9.3, 8.99, 6.27], [9.85, 1.15, 6.21], [2.82, 8.01, 8.46], [7.25, 8.19, 7.88], [3.44, 5.07, 6.05], [4.85, 6.57, 7.93], [1.55, 6.82, 6.26], [2.39, 5.16, 8.41], [6.58, 9.11, 1.96], [7.8, 10.31, 0.04], [0.35, 3.93, 5.35], [10.18, 9.62, 10.33], [7.39, 5.65, 8.88], [3.84, 9.12, 1.78], [5.66, 1.09, 9.06], [9.26, 1.65, 8.69], [3.8, 6.74, 1.19], [5.24, 0.98, 1.33], [1.59, 9.9, 6.33], [2.66, 10.25, 9.71], [7.1, 3.1, 10.12], [2.77, 1.18, 1.85], [8.56, 6.54, 3.48], [7.17, 3.58, 2.84], [1.13, 3.37, 2.65], [7.61, 0.95, 3.8]], "Si": [[4.06, 1.71, 5.02], [0.04, 8.01, 10.34], [4.95, 5.49, 1.53], [0.27, 2.65, 8.64], [1.98, 7.27, 4.61], [4.14, 0.27, 2.32]]}}, "density": {"method": "The volume that VASP's r²SCAN+rVV10 gave after the learned potential's quench.", "known_error": "It was 4% from the measured density (root mean square) in 45 oxide glasses and dense films.", "g_per_cm3": 3.48}, "thermal_conductivity": {"method": "Calculated by the harmonic theory of Allen and Feldman, in r²SCAN+rVV10 without spin, by our plane-wave PAW DFT code. That relaxed the cell's atoms again at its volume, to 0.003 eV/Å, and found its force constants by perturbation theory, at 500 eV and Γ. They were interpolated to 4×4×4 wavevectors, with the long-ranged forces of the Born charges. A mode's diffusivity sums its couplings to the others by the heat flux, and we gave that sum's delta function a Gaussian's standard deviation of 1.6 meV, which is four spacings of the lower half of the modes. The modes have Bose–Einstein statistics, and the structure is frozen at every temperature. Anharmonicity, the long free paths of sound waves, any electrons' heat and a film's interfaces are left out.", "known_error": "It usually reads low, and it failed its check on films. For about 55 bulk oxide glasses at room temperature, it gave a median 0.8 of the measured value, and 0.65 to 1.1 for eight in ten. About a quarter of those were measured as diffusivities, which we multiplied by our own heat capacities. For 19 oxide and nitride films the median was 0.8 too, but that range was 0.5 to 1.6, and it predicted the changes between one laboratory's films no better than assuming none. In–Zn and In–Ga–Zn oxides read 0.45 to 0.75, and no oxide of Hf or Zr could be checked. Other temperatures are nearly unchecked, and the cold values can be much lower still, as Si₃N₄'s was at 100 K.", "cautions": ["Some of these results are doubtful; see the notes after them."], "at_300_k_w_per_m_k": 1.29, "along_x_y_and_z_at_300_k_w_per_m_k": [1.32, 1.34, 1.21], "by_temperature_w_per_m_k": {"100 K": 0.461, "150 K": 0.757, "200 K": 0.988, "250 K": 1.16, "300 K": 1.29, "400 K": 1.46, "500 K": 1.55, "600 K": 1.62}, "notes_on_the_results": {"cautions": ["In this cell, halving or doubling the Gaussian changes the value at 100 K by 10%."]}}, "dielectric_response": {"method": "Perturbation theory in r²SCAN+rVV10 by our DFT code, on a shifted 2×2×2 mesh, with the ions' part from the harmonic modes at Γ. One soft mode can dominate that part in a cell.", "known_error": "These weren't themselves checked against measurements. In 356 oxide cells both constants were a median 2% above those of a method in VASP, whose static constant erred by about 25% against measured oxides. That one was 1.6 to 1.8 times too high for five of nine films with much La or Zr, and only 0.4 to 0.6 of the four highest measured constants, those of Nb₂O₅, SrTa₂O₆, LaLuO₃ and a bismuth borate.", "electronic_dielectric_constant": 3.59, "static_dielectric_constant": 9.9, "mean_born_charges_e": {"Al": 2.71, "Hf": 4.35, "N": -2.37, "O": -2.08, "Si": 3.02}}, "run_times": ["r²SCAN+rVV10 relaxation, perturbation theory with a field and Allen–Feldman sums in our DFT code (100 atoms): 347 s on 16 vCPUs (AMD EPYC)."]}